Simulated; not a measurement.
{"formula": "Ti5CoZn4", "space_group": "P4/mmm", "property": "electric field gradients and quadrupole couplings", "method": {"name": "r²SCAN", "program": "dft", "known_error": "In our tests on 74 crystals, none a known magnet or with a U, 83 quadrupole couplings lay typically 10% from the measured ones, but small ones can be far off, and in four salts with nearly degenerate d orbitals Fe's Mössbauer splittings were mostly 1.6 to 3 times too large."}, "notes": ["The gradients are for atoms at rest. Vzz is the tensor's principal value of largest size. A coupling is the size of eQVzz/h, for the isotope's tabulated quadrupole moment Q (Stone, IAEA, INDC(NDS)-0833, 2021). A site's number counts its element's sites in the structure's order.", "The gradients are those of the magnetic state, whose order, uneven filling of the orbitals or slight distortion can give a site a gradient or an asymmetry that the structure's symmetry forbids. Where it makes a site's atoms differ, the largest is given. An NQR line leaves out the hyperfine field of that order, which would split it.", "The remaining notes are on the crystal's structure and ground state.", "r²SCAN puts the magnetic metals Cr, Fe and Co too low in energy beside many of their compounds, so one that has been made can seem unstable, most of all where that element is among its competing phases.", "r²SCAN can give a metal moments that are too large, or that the real one lacks, and can choose the wrong order."], "values": {"sites": {"Ti1": {"Vzz_1e21_V_per_m2": 1.26, "asymmetry": 0.0, "isotope": "49Ti", "quadrupole_coupling_size_MHz": 7.55, "highest_NQR_line_MHz": 1.62}, "Ti2": {"Vzz_1e21_V_per_m2": 1.06, "asymmetry": 0.0, "isotope": "49Ti", "quadrupole_coupling_size_MHz": 6.31, "highest_NQR_line_MHz": 1.35}, "Ti3": {"Vzz_1e21_V_per_m2": 0.91, "asymmetry": 0.0, "isotope": "49Ti", "quadrupole_coupling_size_MHz": 5.44, "highest_NQR_line_MHz": 1.17}, "Co": {"Vzz_1e21_V_per_m2": 1.13, "asymmetry": 0.0, "Vzz_axis": "along c", "isotope": "59Co", "quadrupole_coupling_size_MHz": 11.5, "highest_NQR_line_MHz": 2.47}, "Zn1": {"Vzz_1e21_V_per_m2": -2.66, "asymmetry": 0.0, "isotope": "67Zn", "quadrupole_coupling_size_MHz": 7.85, "highest_NQR_line_MHz": 2.36}, "Zn2": {"Vzz_1e21_V_per_m2": -1.35, "asymmetry": 0.0, "isotope": "67Zn", "quadrupole_coupling_size_MHz": 3.98, "highest_NQR_line_MHz": 1.19}}}, "structure": {"cell": {"a": 2.975, "c": 17.002}, "sites": [["Ti", "1a", 0, 0, 0], ["Ti", "2g", 0, 0, 0.2087], ["Ti", "2g", 0, 0, 0.4129], ["Co", "1d", 0.5, 0.5, 0.5], ["Zn", "2h", 0.5, 0.5, 0.1045], ["Zn", "2h", 0.5, 0.5, 0.3118]], "relaxed_in": "r²SCAN", "starting_structure": "a calculated one from the Alexandria database"}, "ground_state": {"method": "r²SCAN", "program": "dft", "energy_above_hull_meV_per_atom": 28, "magnetic_order": "ferrimagnetic"}, "notes_on_the_results": {"notes": ["By Löwdin's projections, Co's d orbitals hold 7.79 electrons, and dxy + dx²−y² − (dxz + dyz)/2 − dz² is 0.00, with z along the axis of Vzz. These counts move charge from anions to cations, so they compare only between sites with like neighbours, and to about 0.03 electron. A positive imbalance makes Vzz more positive, but uneven p orbitals, which aren't counted, often outweigh it.", "At Ti1, Ti2, Ti3, Zn1 and Zn2, a coarser mesh of k-points may change the gradient by up to a quarter, or by 0.04 × 10²¹ V/m² where it is small."]}, "run_times": {"this_property": ["r²SCAN single point with electric field gradients, 2 runs (10 atoms, spin-polarised): 54 s (1,350 k-points) and 79 s (2,646 k-points) on 16 vCPUs (AMD EPYC).", "r²SCAN single point (10 atoms, 576 k-points, spin-polarised): 87 s on 4 vCPUs (AMD EPYC).", "Together these used 41 vCPU-minutes."]}}